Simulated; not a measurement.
{"formula": "CoNi8Cu2", "space_group": "C2/m", "property": "Bader charges", "method": {"name": "r²SCAN, with Bader's analysis of the density", "program": "our DFT code", "known_error": "In our tests on over 100 crystals, our DFT code's and VASP's mean charges of an element differed by 0.01 e in the median, and by about 0.3 e at most, in perchlorates, where our DFT code's match a calculation with all the electrons."}, "notes": ["A Bader charge is not an oxidation state: in a salt it's usually smaller, and in an alloy it also counts how the atoms share the space.", "Our own script averages the atoms' charges, and gives any maximum of the density on a bond between two like atoms of a non-metal or metalloid to those atoms.", "Electrons between the atoms, as in an electride, count as an atom's unless the density has a maximum there.", "The remaining notes are on the crystal's structure and ground state.", "r²SCAN puts the magnetic metals Cr, Fe and Co too low in energy beside many of their compounds, so one that has been made can seem unstable, most of all where that element is among its competing phases.", "r²SCAN can give a metal moments that are too large, or that the real one lacks, and can choose the wrong order."], "values": {"mean_charges_e": {"Co": 0.23, "Ni": -0.03, "Cu": 0.02}, "mean_basin_volumes_Å3": {"Co": 10.2, "Ni": 10.7, "Cu": 10.7}}, "structure": {"cell": {"a": 12.585, "b": 3.516, "c": 5.5, "beta": 104.9}, "sites": [["Co", "2a", 0, 0, 0], ["Ni", "4i", 0.0884, 0, 0.4494], ["Ni", "4i", 0.1808, 0, 0.9092], ["Ni", "4i", 0.3657, 0, 0.8252], ["Ni", "4i", 0.4565, 0, 0.2726], ["Cu", "4i", 0.2738, 0, 0.3647]], "relaxed_in": "r²SCAN", "starting_structure": "a calculated one from the Alexandria database"}, "ground_state": {"method": "r²SCAN", "program": "our DFT code", "energy_above_hull_meV_per_atom": 34, "magnetic_order": "ferromagnetic"}, "run_times": {"this_property": ["Our DFT code, r²SCAN single point with Bader charges (11 atoms, 800 k-points, spin-polarised): 2.6 min on 16 vCPUs (Intel Xeon)."]}}